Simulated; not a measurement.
{"formula": "Ag2SnGeS4", "space_group": "Pmn2_1", "property": "point defect", "of": {"defect": "Sb on Ge's site"}, "method": {"name": "HSE06 supercell at one k-point, with the atoms held where r²SCAN left them after a search in PBEsol, and corrected for its size", "program": "VASP 6.6.1, with our DFT code for the band gap and the permittivities, our DFT code for the step to the valence-band top, and pydefect 0.10.1 for the correction", "known_error": "Twenty donors' levels were 0.13 eV from measured ones on average, but the eight deeper than 0.1 eV were 0.3 off and the worst 1.2. Any check of this hybrid's levels against measurement, here or in the notes, used r²SCAN's step from the supercell's highest filled level to the valence-band top. None was repeated with the hybrid's own step, which is used here. That step is calculated in our DFT code, and is taken to be the same in VASP."}, "notes": ["Charges from +1 to −1 were calculated, in a supercell of 64 atoms whose images lie 12.5 Å apart. There, at one mean-value k-point, away from Γ, VASP relaxed twelve defect structures with PBEsol, and then, with r²SCAN, the best at each charge that the defect held. A relaxation stops, often at its first step in the second functional, once it is predicted to gain under 4 meV more in the first or 8 meV in the second, and that gain is counted. One that runs out of steps may have up to 50 meV left. The size correction (after Kumagai and Oba) uses a static permittivity of 10 to 25 by axis.", "Only the nearest neighbours are listed, so longer bonds may be left out.", "The remaining notes are on the crystal's structure and ground state.", "r²SCAN puts Cu's and Ag's filled d levels too high, so such a compound's gap is typically 0.6 to 1.1 eV too narrow, and can close."], "structure": {"cell": {"a": 9.177, "b": 6.549, "c": 6.229}, "sites": [["Ag", "4b", 0.2464, 0.2007, 0], ["Sn", "2a", 0, 0.7357, 0.0324], ["Ge", "2a", 0, 0.3385, 0.4964], ["S", "2a", 0, 0.347, 0.1324], ["S", "2a", 0, 0.663, 0.6123], ["S", "4b", 0.2037, 0.1863, 0.5945]], "relaxed_in": "r²SCAN", "starting_structure": "a calculated one from the Alexandria database"}, "values": {"host_band_gap_eV": 2.19, "stable_charges": [1, -1], "transition_levels": [{"charges": "+1/-1", "above_valence_band_eV": 1.17, "below_conduction_band_eV": 1.02}]}, "ground_state": {"method": "r²SCAN", "program": "our DFT code", "energy_above_hull_meV_per_atom": 11, "magnetic_order": "none"}, "notes_on_the_results": {"notes": ["VASP then ran HSE06 on three of the defect's structures and on the perfect cell, with the atoms held. Those are the states that were stable in r²SCAN or might become so, and the hybrid hasn't tested any other charge. The valence-band top is the perfect cell's highest level, moved by HSE06's own step from its k-point to the true top, and the gap of 2.2 eV is HSE06's by our DFT code. These values leave out spin–orbit coupling, which narrows the ground state's gap by 0.02 eV. The step from the perfect cell's highest filled level to the valence-band top is 0.41 eV, by two HSE06 runs in our DFT code on r²SCAN's structures: the perfect supercell at its one k-point, and the crystal's own cell on a k-mesh. Having only one k-point shifts that level, usually downwards through the exact exchange, and counting the step from it cancels that error.", "As the Fermi level rises through the gap, the defect's charge goes from +1 to −1. (+1/−1) lies 1.17 eV above the valence-band top and 1.02 eV below the conduction-band bottom. It takes more than one electron at once (negative U), and there the charge 0 lies 0.13 eV higher.", "Counting from the valence-band top, the study from r²SCAN's energies, in the same gap, has (+1/−1) at 1.19 eV.", "At a charge of +1, it has 4 S at 2.46 to 2.51 Å, where Ge had 4 S at 2.21 to 2.27 Å, and lies 0.3 Å off the site. At a charge of −1, it has 3 S at 2.46 Å, where Ge had 4 S at 2.21 to 2.27 Å (of which 1 S is now 3.14 Å away), and lies 0.3 Å off the site, and one S atom has moved 1.1 Å away from the defect's site."]}, "run_times": {"this_property": ["Our DFT code, r²SCAN single point (16 atoms, 24 k-points): 12 s on 4 vCPUs (AMD EPYC).", "Our DFT code, HSE06 single point with band energies (16 atoms, 24 k-points, bands at 9 k-points): 3.4 min on 16 vCPUs (AMD EPYC).", "Our DFT code, r²SCAN single point with band energies (16 atoms, 64 k-points, bands at 4 k-points): 21 s on 4 vCPUs (Intel Xeon).", "Our DFT code, r²SCAN DFPT Γ-point phonons, permittivity and Born charges with their ground state (16 atoms, 36 k-points, 567-point k-mesh for the density and further k-points of its own for the field's response): 5.6 min on 16 vCPUs (AMD EPYC).", "pydefect, finite-size charge corrections, 13 runs: 2 to 3 s each on 4 vCPUs (AMD EPYC), summing to 29 s.", "Our DFT code, HSE06 single point of the perfect supercell for the step to the valence-band top (64 atoms, 1 k-point): 39 s on 16 vCPUs (Intel Xeon).", "Our DFT code, HSE06 single point with band edges for the step to the valence-band top (16 atoms, 48 k-points): 47 s on 16 vCPUs (Intel Xeon).", "Its runs, timed or not, include those on the perfect crystal, and the semilocal search for the defect's structures."]}}